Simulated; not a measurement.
{"formula": "Cs3YBi2S6", "space_group": "C2/m", "property": "band gap", "method": {"name": "HSE06, without phonons or spin–orbit coupling, but for the values that name the coupling", "program": "dft", "known_error": "In our tests on 56 compounds of Tl, Pb or Bi, HSE06 without spin–orbit coupling missed the measured gap by 0.5 eV on average, and was usually too wide."}, "notes": ["The change that spin–orbit coupling makes to the gap is from HSE06 made self-consistent with it.", "In our tests on 16 gaps under 4 eV, HSE06 with the coupling was 0.2 eV narrower than measured on average, and it can be 1 eV narrower in an ionic crystal.", "Coordinates of k are in the reciprocal axes of the conventional cell."], "values": {"band_gap_eV": 2.67, "gap_type": "direct", "valence_top_at": "zone-boundary point k = (0, 0, 0.5)", "conduction_bottom_at": "zone-boundary point k = (0, 0, 0.5)", "least_direct_gap_eV": 2.67, "band_gap_with_spin_orbit_eV": 2.1, "least_direct_gap_with_spin_orbit_eV": 2.1}, "structure": {"cell": {"a": 7.159, "b": 12.4, "c": 8.362, "beta": 106.59}, "sites": [["Cs", "2a", 0, 0, 0], ["Cs", "4g", 0, 0.3307, 0], ["Y", "2d", 0, 0.5, 0.5], ["Bi", "4h", 0, 0.1665, 0.5], ["S", "4i", 0.2376, 0, 0.6889], ["S", "8j", 0.2253, 0.3372, 0.6878]], "relaxed_in": "r²SCAN+rVV10", "starting_structure": "a calculated one from the Alexandria database"}, "ground_state": {"method": "r²SCAN+rVV10", "program": "dft", "energy_above_hull_meV_per_atom": 0, "band_gap_eV": 2.31, "band_gap_with_spin_orbit_eV": 1.77, "magnetic_order": "none"}, "notes_on_the_results": {"notes": ["The valence bands are as high at a point near k = (0.07, 0, −0.31), to within 0.01 eV."]}, "run_times": {"this_property": ["HSE06 single point with band energies, 2 runs (12 atoms): 11 s (12 k-points, bands at 2 k-points) and 16 s (30 k-points, bands at 6 k-points) on 16 vCPUs (AMD EPYC).", "HSE06+SOC single point with band energies (12 atoms, 12 k-points, bands at 2 k-points): 80 s on 16 vCPUs (Intel Xeon).", "Together these used 29 vCPU-minutes."]}}